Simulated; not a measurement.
{"formula": "Tm3Ni6Ga2", "space_group": "Im-3m", "property": "electric field gradients and quadrupole couplings", "method": {"name": "r²SCAN", "program": "our DFT code", "known_error": "In our tests on 74 crystals, 83 quadrupole couplings of various elements lay typically 10% from the measured ones, and within 25% four times in five, though small ones can be far off."}, "notes": ["The gradients are for atoms at rest. Vzz is the tensor's principal value of largest size. A coupling is the size of eQVzz/h, for the isotope's tabulated quadrupole moment Q (Stone, IAEA, INDC(NDS)-0833, 2021).", "The gradient at Ni is less sure than the known error says. In our repeats of gradients over 0.3 × 10²¹ V/m² that passed our other checks, our DFT code's and VASP's sizes differed by over a quarter at 17 of 48 sites of Ni and 12 of 44 of Ir, against 4% of all others.", "In our tests on five metals of lanthanides with 4f in the core, each relaxed in both codes, our DFT code's and VASP's gradients at atoms other than the lanthanide and Pt differed by up to a quarter, and small ones and their asymmetries by more.", "Any hyperfine field from the 4f moments of Tm is left out.", "The remaining notes are on the crystal's structure and ground state.", "Tm is calculated as trivalent, with its 4f electrons held in the core, so their moment and levels are left out. Its PAW file is pslibrary's, regenerated with an added f projector that was set by agreement with VASP."], "caution": "Some of these results are doubtful; see the notes after them.", "structure": {"cell": {"a": 8.746}, "sites": [["Tm", "12e", 0.2932, 0, 0], ["Ni", "24h", 0, 0.3366, 0.3366], ["Ga", "8c", 0.25, 0.25, 0.25]], "relaxed_in": "r²SCAN", "starting_structure": "a calculated one from the Materials Project"}, "values": {"sites": {"Tm": {"Vzz_1e21_V_per_m2": null}, "Ni": {"Vzz_1e21_V_per_m2": -3.19, "asymmetry": 0.01, "isotope": "61Ni", "quadrupole_coupling_size_MHz": 12.5, "highest_NQR_line_MHz": 6.26}, "Ga": {"Vzz_1e21_V_per_m2": 5.51, "asymmetry": 0.0, "Vzz_axis": "along ⟨111⟩", "isotope": "69Ga", "quadrupole_coupling_size_MHz": 22.8, "highest_NQR_line_MHz": 11.4}}}, "ground_state": {"method": "r²SCAN", "program": "our DFT code", "energy_above_hull_meV_per_atom": 0, "magnetic_order_without_4f_moments": "none"}, "notes_on_the_results": {"notes": ["In 10²¹ V/m², Vzz comes out as +10.1 (asymmetry 0.00) at Tm. That isn't given as a value, since the 4f electrons are frozen as a round shell, which leaves out their own gradient.", "Among the atoms of Ga, Vzz lies along 4 different directions.", "By Löwdin's projections, Ga's p orbital along the axis of Vzz holds 0.91 electrons, and the two across it 0.89 each on average. These counts move charge from anions to cations, so they compare only between sites with like neighbours, and to about 0.03 electron. In our tests an imbalance of under 0.2 electron followed the gradient poorly.", "At Ni, a coarser mesh of k-points may change the gradient by up to a quarter, or by 0.04 × 10²¹ V/m² where it is small."]}, "run_times": {"this_property": ["Our DFT code, r²SCAN single point with electric field gradients (22 atoms, 9×9×9 k-mesh): 15 s on 16 vCPUs (AMD EPYC).", "Our DFT code, r²SCAN single point with electric field gradients (22 atoms, 7×7×7 k-mesh): 32 s on 4 vCPUs (AMD EPYC).", "Our DFT code, r²SCAN single point (22 atoms, 7×7×7 k-mesh): 47 s on 4 vCPUs (AMD EPYC).", "Together these used 9.3 vCPU-minutes."]}}